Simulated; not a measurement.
{"formula": "SrMg3Br8", "space_group": "R-3m", "property": "spin–orbit splittings at the band edges", "method": {"name": "r²SCAN with spin–orbit coupling", "program": "dft", "known_error": "In our tests on 11 semiconductors with no atom heavier than tellurium, r²SCAN's split-off energies were typically 5% under the measured ones (in Carrier and Wei, arXiv:cond-mat/0403409), while its gaps are usually too narrow, and its spin splittings have had only one test against measurement (Sakano et al., arXiv:1205.3005)."}, "notes": ["The bands, and so the gap, were made self-consistent with spin–orbit coupling, with no atom moved.", "The crystal has an inversion, which with time reversal keeps every level twofold, so no band's spins are split.", "The remaining notes are on the crystal's structure and ground state.", "The gap of a halide in r²SCAN+rVV10 is typically 25 to 35% too narrow, by our tests."], "caution": "Some of these results are doubtful; see the notes after them.", "values": {"r²SCAN_gap_without_the_coupling_eV": 4.71, "r²SCAN_gap_with_the_coupling_eV": 4.59, "valence_top_at": "Γ", "conduction_bottom_at": "Γ", "valence_spin_splitting_meV": 0, "valence_spin_splitting_coefficient_α_eV_Å": 0, "conduction_spin_splitting_meV": 0, "conduction_spin_splitting_coefficient_α_eV_Å": 0}, "structure": {"cell": {"a": 8.04, "c": 18.771}, "sites": [["Sr", "3a", 0, 0, 0], ["Mg", "9e", 0.5, 0, 0], ["Br", "6c", 0, 0, 0.2537], ["Br", "18h", 0.1514, 0.8486, 0.5857]], "relaxed_in": "r²SCAN+rVV10", "starting_structure": "a calculated one from the Alexandria database"}, "ground_state": {"method": "r²SCAN+rVV10", "program": "dft", "energy_above_hull_meV_per_atom": 57, "magnetic_order": "none"}, "notes_on_the_results": {"notes": ["Without the coupling, the valence edge at Γ has three levels within 226 meV. With it, the second pair of levels there lies 176 meV lower than the first, and the third 370 meV lower. The closest fit to one threefold level has a split-off energy of 233 meV. That doesn't count as a value, since without the coupling another level lies only 98 meV beyond them, and may be among those pairs.", "Without the coupling, the conduction edge isn't a threefold level that lies clear of the other bands, so it gets no split-off energy.", "The remaining notes are on the crystal's structure and ground state.", "The crystal's relaxation began in space group C2/m with 12 atoms in the primitive cell, and ended within 0.03 Å of the higher symmetry of space group R-3m."]}, "run_times": {"this_property": ["r²SCAN single point, 2 runs (12 atoms): 10 s (3×3×3 k-mesh) and 25 s (5×5×5 k-mesh) on 4 vCPUs (Intel Xeon).", "r²SCAN single point with band energies (12 atoms, 3×3×3 k-mesh, bands at 76 k-points): 4 s on 16 vCPUs (AMD EPYC).", "r²SCAN single point with band energies (12 atoms, 3×3×3 k-mesh, bands at 5 k-points): 6 s on 4 vCPUs (Intel Xeon).", "r²SCAN+SOC single point with band energies (12 atoms, 3×3×3 k-mesh, with a search for the band edges over many further k-points): 5 s on 16 vCPUs (AMD EPYC).", "Together these used 5.1 vCPU-minutes."]}}